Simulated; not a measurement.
{"formula": "NaPb3", "space_group": "Pm-3m", "property": "orbital make-up of the electronic states", "method": {"name": "r²SCAN, with Löwdin's projections of the states", "program": "our DFT code", "known_error": "In our tests on 61 crystals, our DFT code and VASP agreed within 0.05 eV on a centre and 1 point on a share nine times in ten, but another choice of orbitals often changes a share by 10 to 60% of itself, and typically moves a centre by 0.1 eV, or by 0.3 for an early metal's d and 0.7 for a metal's p."}, "notes": ["Our DFT code projects the states on free atoms' orbitals, made orthogonal by Löwdin's method, and our own script averages over energy, so counts and shares are approximate.", "A shell's centre is the mean energy of the middle 80% of its filled states, over all its element's atoms, and its marks are the means around their 10% and 90% points. Its count includes its share of the bonds, so a formally empty shell has one too.", "Energies are from the Fermi level, and states are counted down to −17 eV. A shell may have gaps between its marks, so its centre is a mean and needn't be a level. Weight in a distant band can pull a mark far out, and the centre too.", "Densities of states are of both spins, and are converged to about 5%, except beside narrow peaks and in dips. Those at the Fermi level are averaged over about 0.1 eV, so beside a steep edge they take in its tail.", "The rest of the states lies in shells that aren't named, such as most elements' outer s, or in no orbital, as between the atoms. Most metals' empty p shells aren't projected on, so their neighbours' counts and shares take in part of that weight.", "These states are calculated without spin–orbit coupling, which would split Pb 6p."], "values": {"filled_shells": {"Pb 6s": {"electrons_per_atom": 1.8, "centre_eV": -8.26, "lower_mark_eV": -10.4, "upper_mark_eV": -4.1}, "Pb 6p": {"electrons_per_atom": 2.4, "centre_eV": -2.27, "lower_mark_eV": -7.4, "upper_mark_eV": -0.5}}, "states_at_the_fermi_level_per_eV_per_atom": 0.63, "mean_states_per_eV_per_atom_in_ranges_from_the_fermi_level": {"−1.5 to 0 eV": 0.48, "−0.3 to 0 eV": 0.43, "0 to 0.3 eV": 0.53, "0 to 1.5 eV": 0.42}, "shares_at_the_fermi_level_percent": {"Pb 6p": 85, "Pb 6s": 11, "the rest": 4}, "states_at_the_fermi_level_per_eV_per_atom_of_its_element": {"Pb 6s": 0.093, "Pb 6p": 0.71}}, "structure": {"cell": {"a": 4.895}, "sites": [["Na", "1a", 0, 0, 0], ["Pb", "3c", 0, 0.5, 0.5]], "relaxed_in": "r²SCAN", "starting_structure": "a measured one from the Crystallography Open Database"}, "ground_state": {"method": "r²SCAN", "program": "our DFT code", "energy_above_hull_meV_per_atom": 0, "magnetic_order": "none"}, "notes_on_the_results": {"notes": ["Within 1.5 eV of the Fermi level the density of states, per eV and atom and averaged over about 0.1 eV, is highest (0.71) at −1.45 eV. Within 1.5 eV of the Fermi level it is lowest (0.17) at +0.55 eV.", "The remaining notes are on the crystal's structure and ground state.", "An estimate puts this formula's other structure higher. It rests on a stored DFT result in our DFT code's r²SCAN."]}, "run_times": {"this_property": ["Our DFT code, r²SCAN single point with density of states (4 atoms, 7×7×7 k-mesh, 14×14×14 k-mesh for the density of states): 8 s on 4 vCPUs (AMD EPYC)."]}}